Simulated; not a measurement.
{"formula": "Ni2VSe4", "space_group": "C2/m", "property": "band gap", "method": {"name": "HSE06, without phonons or spin–orbit coupling", "program": "dft", "known_error": "In our tests HSE06 left no gap in two magnets that are measured to have one of about 1 eV or more."}, "notes": ["The calculation keeps the crystal's symmetry, so it could miss a gap that needs orbitals or charges to order, or atoms to pair.", "The remaining notes are on the crystal's structure and ground state.", "Without a U, r²SCAN can turn an insulating sulfide or selenide with moments into a metal, as r²SCAN did GaV₄S₈ in our tests, though most such metals had no gap in HSE06 either.", "r²SCAN can give a metal moments that are too large, or that the real one lacks, and can choose the wrong order."], "values": {"band_gap_eV": 0.0}, "structure": {"cell": {"a": 12.76, "b": 3.533, "c": 6.365, "beta": 118.8}, "sites": [["Ni", "4i", 0.2582, 0, 0.2825], ["V", "2a", 0, 0, 0], ["Se", "4i", 0.124, 0, 0.4532], ["Se", "4i", 0.3661, 0, 0.0316]], "relaxed_in": "r²SCAN", "starting_structure": "a calculated one from the Alexandria database"}, "ground_state": {"method": "r²SCAN", "program": "dft", "energy_above_hull_meV_per_atom": 41, "band_gap_eV": 0.0, "magnetic_order": "antiferromagnetic"}, "run_times": {"this_property": ["HSE06 single point with band energies, 2 runs (14 atoms, 64 k-points, bands at 13 k-points, spin-polarised): 72 s to 1.7 min each on 16 vCPUs (AMD EPYC).", "PBEsol+U single point, 8 runs (14 atoms, 15 k-points, spin-polarised): 9 to 15 s each on 4 vCPUs (AMD EPYC), summing to 95 s.", "PBEsol+U search for the lowest filling of the orbitals (14 atoms, 15 k-points, spin-polarised, light settings): 66 s on 4 vCPUs (AMD EPYC).", "Together these used 57 vCPU-minutes."]}}